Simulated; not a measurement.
{"material": "Nb₃Ga on CdS(0001)", "family": "metallic compounds on III–V and II–VI semiconductors", "design": {"semiconductor": "CdS", "face": "(0001)", "contact": "Nb3Ga"}, "name": "Nb₃Ga on CdS(0001)", "semiconductor": "CdS", "semiconductor_face": "(0001)", "contact": "Nb3Ga", "contact_structure": "relaxed from COD 1522559", "contact_space_group": "Pm-3n", "spin": "none, so any magnetic order is left out", "terminating_element": null, "segregated_element": null, "method": "Periodic cells of alternating semiconductor and contact, each with two interfaces and its own orientation of the contact, which takes the strain. The learned potential PET-MAD chose each cell's endings and arrangement. Our DFT code then relaxed all but the semiconductor's middle in r²SCAN (PAW, 480 eV). A barrier joins r²SCAN's Fermi level to the bulk's HSE06 band edges through the electrostatic potential in that middle, with spin–orbit coupling in the valence edge. It is the named face's, and the interface energy is the mean of that face's and the opposite one's. The interface energy is against the bulk semiconductor and the strained contact, whose strain energy is the learned potential's, at the chemical potentials given, and against the pure element for any added atoms. A relaxation has settled once its forces are under 0.12 eV/Å and the next step promises under 0.03 eV, or once they are under 0.35 eV/Å and two steps have gained under 0.03 eV.", "check_against_measurements": {"summary": "This method failed its comparison with measurements on such contacts. Against 47 published barriers of cleanly laid contacts on III–V crystals, nearly all pure metals and two on an antimony-covered face, it was 0.30 eV off (root mean square), and 0.19 eV too low on average. The difference between two contacts on one crystal was 0.22 eV off, which is worse than the 0.17 eV of predicting none, though the difference between two semiconductors under one metal did beat that. These compounds, the ordered alloys and interface energies are unchecked. So these values are this method's, and aren't known to be a real contact's.", "properties": {}}, "notes": ["a negative interface energy may mean that the two crystals gain by reacting, or may come from a free chemical potential's being put in the middle of its range. The barrier is that of the arrangements found, and another search could give a different one", "on this polar face the barrier is rough, as the potential's slope in the semiconductor's middle is followed in a straight line to the face", "every interface is clean and at 0 K; the search lets the outer 3 to 4 Å of each crystal mix, which for a reactive metal can take up most or all of the contact, as that may be only 11 Å thick", "the search is short and can miss the lowest arrangement, and the barriers have no image lowering or band bending", "the k-mesh is shifted to leave out the zone's centre, so states at a band's very edge aren't sampled; a negative barrier means that the Fermi level lies in the band, and its size is rough", "VASP supplied the band edges' small steps from the k-mesh to the true extrema, and the spin–orbit shift", "the search could add or remove outer atoms, so the element that meets the contact needn't be the one that usually ends this face", "the comparison with measurements above has no II–VI crystal; in a separate one, electron barriers on ZnS, ZnTe and CdTe were nearly 0.4 eV too low"], "caution": "Some of these results are doubtful; see the notes after them.", "electron_barrier_eV": 0.17, "hole_barrier_eV": 2.0, "hse06_band_gap_eV": 2.16, "interface_energy_J_per_m2": -0.34, "values_are": "means over the cells", "cells_without_a_result": 0, "barrier_standard_error_eV": 0.14, "barrier_standard_error_is": "from the 0.14 eV by which such a contact's cells usually scatter", "chemical_potentials_against_the_elements_eV": {"Cd": -0.81, "S": -0.81, "Nb": -0.16, "Ga": -0.47}, "cells": [{"contact_face": "(111)", "contact_strains_percent": [-1.0, -1.0], "area_angstrom2": 45.2, "formula": "Cd21Ga8Nb27S26", "electron_barrier_eV": 0.17, "hole_barrier_eV": 2.0, "interface_energy_J_per_m2": -0.34, "rough_electron_barrier_at_the_opposite_face_eV": 0.04, "k_mesh": [4, 4, 1], "largest_force_eV_per_angstrom": 0.182, "relaxation_settled": true, "thickest_mixed_layer_angstrom": 0.0, "contact_atoms": 35, "contact_atoms_over_3.6_angstrom_from_the_semiconductors": 21, "structure_from_the_learned_potential": {"lattice_angstrom": [[0.0, 7.223, 0.0], [-6.256, -3.612, 0.0], [-1.271, -1.035, 38.862]], "species": ["Nb", "Nb", "Nb", "Ga", "Nb", "Nb", "Nb", "Ga", "Nb", "Nb", "Nb", "S", "S", "S", "S", "Cd", "Cd", "Cd", "S", "S", "S", "Cd", "Cd", "Cd", "S", "S", "S", "Cd", "Cd", "Cd", "S", "S", "S", "Cd", "Cd", "Cd", "S", "S", "S", "Cd", "Cd", "Cd", "S", "S", "S", "Cd", "Cd", "Cd", "S", "S", "S", "Cd", "Cd", "Cd", "S", "S", "S", "S", "Nb", "Nb", "Nb", "Ga", "Nb", "Nb", "Nb", "Ga", "Nb", "Nb", "Nb", "Ga", "Nb", "Nb", "Nb", "Ga", "Nb", "Nb", "Nb", "Ga", "Nb", "Nb", "Nb", "Ga"], "cartesian_positions_angstrom": [[-2.522, 0.706, -17.41], [-4.094, -2.109, -17.366], [-0.931, 5.098, -17.35], [-4.557, 2.459, -16.562], [-0.387, 0.539, -15.934], [-5.126, -0.174, -15.803], [-2.006, 3.268, -15.643], [-2.574, -1.1, -15.416], [-0.034, 5.409, -14.437], [-3.194, 1.317, -14.29], [-4.425, 4.286, -14.268], [-0.176, 2.18, -14.162], [-2.093, 4.46, -13.337], [-4.769, 2.339, -12.609], [-2.046, 0.483, -12.146], [-4.058, -0.85, -11.409], [-2.158, 2.852, -11.292], [-5.829, -2.883, -11.26], [-2.099, 3.643, -8.954], [-4.192, 0.038, -8.918], [0.005, 0.035, -8.854], [-2.121, -1.124, -8.051], [-4.177, 2.423, -8.03], [-6.24, -1.156, -8.015], [-6.256, -1.204, -5.5], [-2.085, 6.019, -5.5], [-4.17, 2.408, -5.5], [-4.17, 0.0, -4.666], [0.0, 0.0, -4.666], [-2.085, 3.612, -4.666], [-4.17, 0.0, -2.112], [0.0, 0.0, -2.112], [-2.085, 3.612, -2.112], [-6.256, -1.204, -1.277], [-2.085, 6.019, -1.277], [-4.17, 2.408, -1.277], [-6.256, -1.204, 1.277], [-2.085, 6.019, 1.277], [-4.17, 2.408, 1.277], [-4.17, 0.0, 2.112], [0.0, 0.0, 2.112], [-2.085, 3.612, 2.112], [-4.17, 0.0, 4.666], [0.0, 0.0, 4.666], [-2.085, 3.612, 4.666], [-6.256, -1.204, 5.5], [-2.085, 6.019, 5.5], [-4.17, 2.408, 5.5], [-1.951, 6.064, 8.018], [-4.188, 2.347, 8.102], [-0.046, 2.426, 8.102], [-4.113, -0.09, 8.814], [-2.138, 3.654, 8.865], [-6.188, -3.562, 9.011], [-3.818, 5.008, 10.687], [-1.281, -0.625, 11.558], [-3.632, 2.094, 11.607], [-6.353, -0.801, 11.635], [-2.104, 4.224, 12.342], [-3.863, -0.343, 12.358], [-5.302, 3.983, 12.378], [-5.837, 1.406, 13.704], [-1.703, -0.367, 14.0], [-3.176, 2.334, 14.014], [-6.366, -1.354, 14.025], [-3.75, 5.015, 14.606], [-4.218, 0.432, 15.494], [-5.806, 3.285, 15.506], [-1.228, 4.099, 15.505], [-1.666, 1.399, 16.25], [-5.314, -1.314, 16.983], [-3.741, 3.214, 16.978], [-2.193, 5.919, 16.974], [-5.832, 1.397, 17.736], [-0.098, 0.505, 18.502], [-1.688, 3.201, 18.519], [-3.216, 0.495, 18.503], [-3.752, 5.013, 19.267], [-1.141, 5.929, 19.995], [-5.856, -0.42, 20.02], [-4.266, 2.297, 20.033], [-1.669, 1.408, 20.765]]}, "structure_relaxed_in_r2scan": {"lattice_angstrom": [[0.0, 7.223, 0.0], [-6.256, -3.612, 0.0], [-1.34, -0.994, 38.915]], "species": ["Nb", "Nb", "Nb", "Ga", "Nb", "Nb", "Nb", "Ga", "Nb", "Nb", "Nb", "S", "S", "S", "S", "Cd", "Cd", "Cd", "S", "S", "S", "Cd", "Cd", "Cd", "S", "S", "S", "Cd", "Cd", "Cd", "S", "S", "S", "Cd", "Cd", "Cd", "S", "S", "S", "Cd", "Cd", "Cd", "S", "S", "S", "Cd", "Cd", "Cd", "S", "S", "S", "Cd", "Cd", "Cd", "S", "S", "S", "S", "Nb", "Nb", "Nb", "Ga", "Nb", "Nb", "Nb", "Ga", "Nb", "Nb", "Nb", "Ga", "Nb", "Nb", "Nb", "Ga", "Nb", "Nb", "Nb", "Ga", "Nb", "Nb", "Nb", "Ga"], "cartesian_positions_angstrom": [[-2.505, 0.708, -17.421], [-4.082, -2.114, -17.423], [-0.909, 5.072, -17.39], [-4.551, 2.426, -16.637], [-0.336, 0.53, -16.013], [-5.093, -0.182, -15.826], [-2.015, 3.294, -15.736], [-2.554, -1.117, -15.456], [-0.043, 5.407, -14.52], [-3.202, 1.282, -14.368], [-4.395, 4.242, -14.308], [-0.178, 2.166, -14.253], [-2.062, 4.428, -13.347], [-4.79, 2.317, -12.649], [-2.059, 0.542, -12.137], [-4.082, -0.797, -11.436], [-2.252, 2.894, -11.273], [-5.84, -2.866, -11.343], [-2.1, 3.626, -8.903], [-4.204, 0.028, -8.902], [-0.004, 0.021, -8.889], [-2.12, -1.133, -8.07], [-4.199, 2.414, -8.041], [-6.24, -1.196, -8.026], [-6.256, -1.204, -5.5], [-2.085, 6.019, -5.5], [-4.17, 2.408, -5.5], [-4.17, 0.0, -4.666], [0.0, 0.0, -4.666], [-2.085, 3.612, -4.666], [-4.17, 0.0, -2.112], [0.0, 0.0, -2.112], [-2.085, 3.612, -2.112], [-6.256, -1.204, -1.277], [-2.085, 6.019, -1.277], [-4.17, 2.408, -1.277], [-6.256, -1.204, 1.277], [-2.085, 6.019, 1.277], [-4.17, 2.408, 1.277], [-4.17, 0.0, 2.112], [0.0, 0.0, 2.112], [-2.085, 3.612, 2.112], [-4.17, 0.0, 4.666], [0.0, 0.0, 4.666], [-2.085, 3.612, 4.666], [-6.256, -1.204, 5.5], [-2.085, 6.019, 5.5], [-4.17, 2.408, 5.5], [-1.86, 6.092, 8.016], [-4.1, 2.385, 8.066], [0.042, 2.462, 8.059], [-4.023, -0.049, 8.803], [-2.04, 3.677, 8.894], [-6.088, -3.517, 9.063], [-3.84, 4.976, 10.629], [-1.349, -0.704, 11.595], [-3.756, 2.065, 11.636], [-6.375, -0.829, 11.629], [-2.199, 4.161, 12.292], [-3.893, -0.422, 12.283], [-5.344, 3.99, 12.302], [-5.89, 1.381, 13.547], [-1.765, -0.399, 14.008], [-3.224, 2.285, 14.038], [-6.439, -1.374, 14.03], [-3.815, 4.997, 14.588], [-4.316, 0.444, 15.483], [-5.87, 3.258, 15.466], [-1.274, 4.063, 15.471], [-1.724, 1.392, 16.262], [-5.33, -1.366, 16.986], [-3.835, 3.165, 16.994], [-2.228, 5.904, 17.006], [-5.9, 1.388, 17.743], [-0.212, 0.512, 18.5], [-1.728, 3.213, 18.502], [-3.298, 0.506, 18.455], [-3.804, 5.008, 19.267], [-1.168, 5.933, 20.004], [-5.904, -0.421, 20.022], [-4.343, 2.302, 20.058], [-1.738, 1.422, 20.763]]}}], "notes_on_the_results": {"notes": ["in cell 1 the two interfaces together are rich in the semiconductor's anions, as the search could choose among a face's endings and add atoms; a real contact with fewer to draw on could have another barrier", "the chemical potentials given are in the middle of the range that the two crystals allow; the search could add or remove atoms at those, as if from a reservoir, and the interface energy includes what that gained; had the two crystals been their only source, with pure elements left over, the same cells would give about 0.5 J/m², or less if those elements reacted in turn", "at electron barriers under 0.18 eV the Fermi level is inside r²SCAN's own conduction band, whose electrons may hold the barrier up", "the calculated gap is 0.2 to 0.4 eV narrower than the measured one"]}, "run_times": ["structure search with the learned potential PET-MAD, 2 runs (82 to 152 atoms): 549 to 911 s each on 16 vCPUs (AMD EPYC).", "r²SCAN relaxation in our DFT code (82 atoms): 138 s on 16 vCPUs (AMD EPYC).", "r²SCAN single point in our DFT code (82 atoms): 227 s on 16 vCPUs (AMD EPYC)."]}